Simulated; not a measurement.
{"formula": "Ba2BiZnS5", "space_group": "Cmc2_1", "property": "electric field gradients and quadrupole couplings", "method": {"name": "r²SCAN+rVV10", "program": "dft", "known_error": "In our tests on 74 crystals, 83 quadrupole couplings of various elements lay typically 10% from the measured ones, and within 25% four times in five, though small ones can be far off."}, "notes": ["The gradients are for atoms at rest. Vzz is the tensor's principal value of largest size. A coupling is the size of eQVzz/h, for the isotope's tabulated quadrupole moment Q (Stone, IAEA, INDC(NDS)-0833, 2021, and for Bi arXiv:2503.19488). A site's number counts its element's sites in the structure's order. The gradients are calculated with harder PAW data than usual, which can change the gradients at elements other than Bi by about a tenth.", "Spin–orbit coupling is left out, which can move the gradients at and beside Bi. In our tests it moved some heavy elements' by next to nothing, and Bi's in Bi₂Se₃ by over half."], "caution": "Some of these results are doubtful; see the notes after them.", "structure": {"cell": {"a": 4.122, "b": 17.657, "c": 12.844}, "sites": [["Ba", "4a", 0, 0.109, 0], ["Ba", "4a", 0, 0.1293, 0.3646], ["Bi", "4a", 0, 0.2038, 0.6637], ["Zn", "4a", 0, 0.4482, 0.2623], ["S", "4a", 0, 0.0394, 0.672], ["S", "4a", 0, 0.2892, 0.0214], ["S", "4a", 0, 0.3143, 0.3127], ["S", "4a", 0, 0.3511, 0.68], ["S", "4a", 0, 0.4926, 0.9199]], "relaxed_in": "r²SCAN+rVV10", "starting_structure": "a calculated one from the Alexandria database"}, "values": {"sites": {"Ba1": {"Vzz_1e21_V_per_m2": -9.37, "asymmetry": 0.55, "isotope": "137Ba", "quadrupole_coupling_size_MHz": 53.5, "highest_NQR_line_MHz": 28.0}, "Ba2": {"Vzz_1e21_V_per_m2": 6.89, "asymmetry": 0.24, "isotope": "137Ba", "quadrupole_coupling_size_MHz": 39.3, "highest_NQR_line_MHz": 19.8}, "Bi": {"Vzz_1e21_V_per_m2": -19.8, "asymmetry": 0.11, "Vzz_axis": "towards a neighbouring S", "isotope": "209Bi", "quadrupole_coupling_size_MHz": 203, "highest_NQR_line_MHz": 33.7}, "Zn": {"Vzz_1e21_V_per_m2": 4.26, "asymmetry": 0.28, "isotope": "67Zn", "quadrupole_coupling_size_MHz": 12.6, "highest_NQR_line_MHz": 3.71}, "S1": {"Vzz_1e21_V_per_m2": -6.53, "asymmetry": 0.65, "isotope": "33S", "quadrupole_coupling_size_MHz": 11.0, "highest_NQR_line_MHz": 5.85}, "S2": {"Vzz_1e21_V_per_m2": -10.6, "asymmetry": 0.56, "isotope": "33S", "quadrupole_coupling_size_MHz": 17.8, "highest_NQR_line_MHz": 9.38}, "S3": {"Vzz_1e21_V_per_m2": -4.56, "asymmetry": 0.83, "isotope": "33S", "quadrupole_coupling_size_MHz": 7.65, "highest_NQR_line_MHz": 4.25}, "S4": {"Vzz_1e21_V_per_m2": 13.8, "asymmetry": 0.1, "isotope": "33S", "quadrupole_coupling_size_MHz": 23.2, "highest_NQR_line_MHz": 11.6}, "S5": {"Vzz_1e21_V_per_m2": 8.95, "asymmetry": 0.15, "isotope": "33S", "quadrupole_coupling_size_MHz": 15.0, "highest_NQR_line_MHz": 7.54}}}, "ground_state": {"method": "r²SCAN+rVV10", "program": "dft", "energy_above_hull_meV_per_atom": 95, "magnetic_order": "none"}, "notes_on_the_results": {"notes": ["Among the atoms of Bi, Vzz lies along 2 different directions.", "By Löwdin's projections, Bi's p orbital along the axis of Vzz holds 0.76 electrons, and the two across it 0.72 each on average. These counts move charge from anions to cations, so they compare only between sites with like neighbours, and to about 0.03 electron. In our tests an imbalance of under 0.2 electron followed the gradient poorly.", "At Ba1, Ba2, Zn, S1, S2, S3, S4 and S5, a coarser mesh of k-points may change the gradient by up to a quarter, or by 0.04 × 10²¹ V/m² where it is small.", "Where the asymmetry is near 1, Vzz's sign and axis say little."]}, "run_times": {"this_property": ["r²SCAN+rVV10 single point with electric field gradients, 2 runs (18 atoms, 800 eV cutoff): 85 s (432 k-points) and 96 s (180 k-points) on 16 vCPUs (AMD EPYC).", "r²SCAN+rVV10 single point (18 atoms, 180 k-points): 25 s on 16 vCPUs (AMD EPYC).", "Together these used 55 vCPU-minutes."]}}